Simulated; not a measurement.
{"formula": "SrCa8Sb6", "space_group": "R-3", "property": "Bader charges", "method": {"name": "r²SCAN+rVV10, with Bader's analysis of the density", "program": "our DFT code", "known_error": "In our tests on over 100 crystals, our DFT code's and VASP's mean charges of an element differed by 0.01 e in the median, and by about 0.3 e at most, in perchlorates, where our DFT code's match a calculation with all the electrons."}, "notes": ["Sites are numbered by element in the order of the structure's list, and are given only where an element's atoms differ by 0.05 e or more.", "A Bader charge is not an oxidation state: in a salt it's usually smaller, and in an alloy it also counts how the atoms share the space.", "Our own script averages the atoms' charges, and gives any maximum of the density on a bond between two like atoms of a non-metal or metalloid to those atoms.", "The values leave out spin–orbit coupling.", "The remaining notes are on the crystal's structure and ground state.", "The gap in r²SCAN+rVV10 is typically 20 to 30% too narrow, by our tests."], "structure": {"cell": {"a": 8.846, "c": 22.796}, "sites": [["Sr", "3a", 0, 0, 0], ["Ca", "6c", 0, 0, 0.3331], ["Ca", "18f", 0.0011, 0.3322, 0.1151], ["Sb", "18f", 0.0009, 0.3378, 0.924]], "relaxed_in": "r²SCAN+rVV10", "starting_structure": "a calculated one from the Alexandria database"}, "values": {"mean_charges_e": {"Sr": 1.41, "Ca": 1.4, "Sb": -2.1}, "charges_of_unlike_sites_e": {"Ca1": 1.45, "Ca2": 1.39}, "mean_basin_volumes_Å3": {"Sr": 21.5, "Ca": 16.6, "Sb": 60.1}}, "ground_state": {"method": "r²SCAN+rVV10", "program": "our DFT code", "energy_above_hull_meV_per_atom": 25, "magnetic_order": "none"}, "run_times": {"this_property": ["Our DFT code, r²SCAN+rVV10 single point with Bader charges (15 atoms, 98 k-points): 18 s on 16 vCPUs (AMD EPYC)."]}}